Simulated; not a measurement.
{"formula": "KScO2", "space_group": "R-3m", "property": "Seebeck coefficient against doping and temperature", "of": {"carriers": "electrons"}, "method": {"name": "Boltzmann equation at a constant relaxation time, on r²SCAN's bands with spin–orbit coupling", "program": "The DFT code and BoltzTraP2 26.3.1", "known_error": "In our only tests with gaps over 1 eV in r²SCAN, on three oxides and TiCoSb, whose gaps reach 2.2 eV, it fell short of all 14 measured coefficients, typically by a third."}, "notes": ["BoltzTraP2 interpolated the bands from 291 k-points that symmetry leaves distinct, and misses further points near the edges by about 1 meV.", "Each mass is that of one parabolic band with as many electrons and the same conductivity or Seebeck coefficient.", "The values without an axis are for grains of all orientations side by side.", "While one sign of carrier conducts, the coefficient depends on how the relaxation time changes with energy, and not on its length. The second set of values has scattering in proportion to the density of states, which in doped crystals missed measurements by more, nearly always falling short, and sometimes had the wrong sign.", "Doping only moves the Fermi level in the static crystal's bands, which is crude at 10²¹ per cm³. Phonon drag and polarons are left out, and whether the crystal can be so doped or so heated isn't calculated.", "The remaining notes are on the crystal's structure and ground state.", "The gap in r²SCAN is typically 20 to 30% too narrow, by our tests."], "caution": "Some of these results are doubtful; see the notes after them.", "values": {"net_doping_per_cm3": [1e+18, 1e+19, 1e+20, 1e+21], "seebeck_coefficient_microvolt_per_K": {"300 K": [-573, -376, -188, -56], "600 K": [-664, -466, -271, -105], "900 K": [-717, -519, -323, -143]}, "seebeck_coefficient_with_scattering_by_density_of_states_microvolt_per_K": {"300 K": [-523, -327, -146, -33], "600 K": [-614, -416, -224, -68], "900 K": [-665, -467, -272, -98]}, "seebeck_coefficient_by_axis_microvolt_per_K": {"a": {"300 K": [-573, -376, -188, -56], "600 K": [-664, -466, -272, -106], "900 K": [-718, -520, -324, -145]}, "c": {"300 K": [-573, -376, -188, -55], "600 K": [-663, -465, -270, -103], "900 K": [-714, -516, -320, -139]}}, "conductivity_over_relaxation_time_1e18_per_ohm_m_s": {"300 K": [0.034, 0.34, 3.4, 31], "600 K": [0.033, 0.33, 3.2, 31], "900 K": [0.031, 0.31, 3.1, 30]}, "conductivity_over_relaxation_time_by_axis_1e18_per_ohm_m_s": {"a": {"300 K": [0.035, 0.35, 3.5, 32], "600 K": [0.034, 0.34, 3.4, 32], "900 K": [0.033, 0.33, 3.2, 31]}, "c": {"300 K": [0.032, 0.32, 3.1, 29], "600 K": [0.03, 0.3, 3.0, 28], "900 K": [0.029, 0.29, 2.9, 27]}}, "fermi_level_above_the_conduction_band_bottom_eV": {"300 K": [-0.11, -0.05, 0.02, 0.19], "600 K": [-0.27, -0.15, -0.02, 0.17], "900 K": [-0.46, -0.28, -0.09, 0.15]}, "conductivity_mass_in_electron_masses": {"300 K": [0.83, 0.83, 0.84, 0.9], "600 K": [0.86, 0.86, 0.87, 0.92], "900 K": [0.9, 0.9, 0.9, 0.95]}, "seebeck_mass_in_electron_masses": {"300 K": [1.9, 1.9, 1.9, 1.9], "600 K": [1.9, 1.9, 1.9, 1.9], "900 K": [1.9, 1.9, 1.9, 1.9]}, "highest_power_factor_over_relaxation_time_1e10_W_per_m_K2_s": {"300 K": 13, "600 K": 35, "900 K": 61}, "doping_at_that_power_factor_per_cm3": {"300 K": 2e+20, "600 K": 6e+20, "900 K": 1e+21}, "seebeck_coefficient_at_that_power_factor_microvolt_per_K": {"300 K": -131, "600 K": -135, "900 K": -143}, "gap_of_these_bands_eV": 4.17}, "structure": {"cell": {"a": 3.213, "c": 18.314}, "sites": [["K", "3a", 0, 0, 0], ["Sc", "3b", 0, 0, 0.5], ["O", "6c", 0, 0, 0.226]], "relaxed_in": "r²SCAN", "starting_structure": "a calculated one from the Materials Project"}, "ground_state": {"method": "r²SCAN", "program": "dft", "energy_above_hull_meV_per_atom": 0, "magnetic_order": "none"}, "notes_on_the_results": {"notes": ["The bands have a gap of 4.17 eV, against a gap of 4.18 eV without spin–orbit coupling.", "Within 0.3 eV of their bottom, the conduction bands have minima at the zone-boundary point k = (0, 0.5, 1) (3 valleys). Here k is in the reciprocal axes of the conventional cell. Valleys with a barrier of under 15 meV between them count as one.", "The highest power factor is sought among the dopings of 10¹⁷ to 10²¹ per cm³ that give the coefficient the carriers' own sign, and leave the Fermi level within 0.5 eV of the gap. At 900 K it is still rising at one of those limits."]}, "run_times": {"this_property": ["r²SCAN+SOC single point with band energies, 2 runs (4 atoms, 196 k-points): 12 s (bands at 57 k-points) and 13 s (bands at 80 k-points) on 4 vCPUs (Intel Xeon).", "r²SCAN+SOC single point with band energies (4 atoms, 196 k-points, bands at 194 k-points): 8 s on 16 vCPUs (Intel Xeon).", "BoltzTraP2, band interpolation and Boltzmann transport (4 atoms, 4 bands, 291 irreducible k-points): 7 s on 4 vCPUs (AMD EPYC).", "BoltzTraP2, band interpolation and search for valleys (4 atoms, 4 bands, 291 irreducible k-points): 7 s on 4 vCPUs (AMD EPYC).", "Together these used 4.7 vCPU-minutes."]}}